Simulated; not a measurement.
{"fragment": "Ir(CO)", "formula": "IrCO", "covered_by": "Si*, 24 in the cell, or 15.3 a nm²", "face": "IrSi(011)", "about": "Part of a network of reactions for the thermal atomic layer deposition of IrSi on itself. The slab was cut from the crystal at rev-vdW-DF2's lattice (a = 5.556, b = 3.295, c = 6.265 Å), and is 7.4 Å thick, with its lowest 50% of atoms held and Si outermost. In rev-vdW-DF2 it had the lowest surface energy, by only 1 to 3%, of 38 endings of 9 low-index faces that aren't polar, each in its smallest cell, at chemical potentials midway between those of the film's equilibria with its two neighbouring solids. In rev-vdW-DF2's tests of this slab with Cl, CO and an adatom, a finer k-mesh than the energies' moved an energy of adsorption by up to 0.03 eV (1.6%), and more held layers by 0.07 eV (4.1%), where the percentages are of those energies' mean size.", "method": "Plane-wave PAW DFT in our DFT code. rev-vdW-DF2 made the structures and vibrations, from starts that learned potentials proposed, and r²SCAN+rVV10, optB88-vdW and RPBE are single points on those structures. optB88-vdW is close kin to rev-vdW-DF2, so their agreement shows little. RPBE has no dispersion, so it binds large fragments too weakly, to the slab and to each other. A star marks what is adsorbed. Energies are electronic, with no zero-point energy unless they say so. PET-MAD ran with D3 dispersion. The slab is Ir48Si48, with its lowest 48 atoms held, in a cell of 1.57 nm² by 25 Å, with a dipole correction. Its k-mesh is 2×2 shifted for structures and 2×2 shifted for energies, which are extrapolated from a Gaussian smearing of 0.2 eV. Each energy had a search for lower electronic states. rev-vdW-DF2's also tested for a magnet, and the other methods have spin only where it found one. In a bond or a structure the slab's atoms are marked (s) and the layer's (l), and z is from the slab's highest atom under the layer alone. Atoms count as bonded within 1.22 times the sum of their covalent radii plus 0.1 Å, and hollows of different stacking aren't told apart. Wavenumbers are with the slab held still, so by the reduced mass the stretch of a bond to one of its atoms is too low, by up to about half where that atom is much the lighter. The layer is held still too, so the stretch of a heavy atom's bond to one of its light atoms can be several times too low. The layer serves as the surface. Its atoms stay near their places in the lowest arrangement found in which all touch the slab, and none of the slab's moves by over about 1.8 Å. Each energy is taken against that layer alone. Whatever the equation names is added to the whole layer. Whether such a layer would form, or last at a process's temperature, isn't tested here.", "the_layer_alone_in_rev-vdW-DF2": {"copies_by_their_bonds": {"Si to 2 Ir and 1 Si": 7, "Si to 1 Si": 7, "Si to 1 Ir and 1 Si": 6, "Si to 1 Ir and 2 Si": 3, "Si to 2 Ir": 1}, "contacts_of_bonding_length_between_copies": {"Si–Si": 36}}, "known_errors": ["Against 9 binding energies of H, O and small molecules on Ru, Rh and Ir, derived from measurements, the mean absolute error was 0.33 eV (29% of the mean size) in rev-vdW-DF2, 0.49 (43%) in r²SCAN+rVV10, 0.33 (29%) in optB88-vdW and 0.29 (25%) in RPBE. In rev-vdW-DF2, all of them were too strong. RPBE's error is mostly that of NH₃ and two alkanes, which it binds too weakly or not at all. In rev-vdW-DF2, 7 differences between them of over 0.2 eV (0.61 on average) were 25% off, and 100% had the right sign. So rev-vdW-DF2 missed our pass mark (0.2 eV and 25%, with differences under 50% off and 85% right in sign). Trends between faces are barely tested. No measured case had a halogen, a precursor or a large ligand, or was on Mo or a compound.", "In all 26 whole reactions that were checked against tabulated enthalpies (of metal halides, carbonyls and RuO₄), all four methods put the way from the gaseous precursor to the film too far uphill, by a mean 1.6 to 1.9 eV a molecule (47% to 57% of the mean size). Their spread doesn't show this error, and how it's shared among the steps is unknown.", "That check is of clean faces. Among spectators only two values were checked, water's binding among O on Ru and CO's barrier to burning among O on Rh (with 0.44 of a layer, against the measured 0.5), and the mean absolute error was 0.18 eV (20% of the mean size) in rev-vdW-DF2, 0.33 (37%) in r²SCAN+rVV10, 0.18 (21%) in optB88-vdW and 0.27 (30%) in RPBE. These are too few for a pass.", "A lower arrangement may exist. A fragment that is no step's reactant has seldom had such a start.", "Of 161 random states and tops on covered faces, a search twice as long from another seed found one lower by over 0.1 eV for 29 (18%), by 1.12 eV at most, and only a higher one for 25. It found one for 1 of the 2 that had none.", "In 14 random cases with no spin in the narrower cells, VASP's r²SCAN+rVV10 gave the saddles' heights over their two ends within 0.008 eV of this program's on average (1.0% of their mean size), and 0.04 eV at worst."], "search": "The learned potential PET-MAD relaxed 112 starts, and then 64 changes to the lowest. Another learned potential relaxed the lowest again, with more starts. DFT relaxed 4 of the proposed structures.", "reaction": "Ir(solid) + CH4(g) + H2O(g) → Ir(CO)* + 3 H2(g)", "its_energy_eV": {"covered": {"rev-vdW-DF2": 0.36, "r²SCAN+rVV10": 0.38, "optB88-vdW": 0.14, "RPBE": 0.58, "range": "0.44 eV, 121% of their mean size (0.24 eV without RPBE)", "signs": "agree"}, "clean": {"rev-vdW-DF2": 1.47, "r²SCAN+rVV10": 1.66, "optB88-vdW": 1.35, "RPBE": 1.61}}, "rise_from_the_clean_face_eV": {"rev-vdW-DF2": -1.11, "r²SCAN+rVV10": -1.28, "optB88-vdW": -1.21, "RPBE": -1.03, "range": "0.25 eV, 22% of their mean size (0.17 eV without RPBE)", "signs": "agree"}, "in_rev-vdW-DF2": {"bonded": "Ir to 4 Si", "bonded_on_the_clean_face": "Ir to 4 Ir and 2 Si", "bonds_to_the_slab_Å": {"Ir1–Si(l)": [2.35, 2.35, 2.4, 2.42]}, "own_bonds_Å": {"Ir1–C2": 1.91, "C2–O3": 1.16}, "bader_charge_e": -1.18, "bader_charges_e": {"Ir1": -0.99, "C2": 0.92, "O3": -1.11}, "work_function_eV": {"the_layer_alone": 4.74, "with_it": 4.88}, "wavenumbers_cm-1": "50 56 122 131 147 432 453 466 1985", "structure_Å": "Ir1 0.00 0.00 2.60; C2 0.61 0.84 4.20; O3 0.95 1.36 5.17; Si(l) 0.89 1.43 0.96; Si(l) 1.92 -1.40 2.15; Si(l) -1.66 1.48 1.82; Si(l) -1.19 -1.19 0.88"}, "doubts": ["Some of these results are doubtful; see the notes after them."], "notes_on_the_results": {"doubts": ["Ir(CO)* moves distant atoms of the slab or the layer by up to 0.57 Å, so its energy may include a change of the face itself.", "In rev-vdW-DF2 2 of 4 starts of Ir(CO)* didn't stay as they were. The lowest of those moved an atom of the surface by 1.8 Å, 0.67 eV below the given state, which may be short-lived.", "The layer itself may not last. In rev-vdW-DF2 a structure of it in which a copy rose out of contact with the slab lay 0.23 eV lower, and was set aside."]}, "run_times": ["a search for a fragment's layers with the learned potential PET-MAD (132 atoms): 5,184 s on 16 vCPUs (AMD EPYC).", "anneals by molecular dynamics, and relaxations with a learned potential, and not DFT (120 atoms): 86 s on one shared H100.", "relaxations with a learned potential, and not DFT, 2 runs (120 to 123 atoms): 2 to 42 s each on one shared H100.", "rev-vdW-DF2 relaxation of a slab in our DFT code, 9 runs (120 to 123 atoms): 141 to 685 s each on 16 vCPUs (AMD EPYC, Intel Xeon).", "rev-vdW-DF2 single point on a slab in our DFT code, with a search for lower electronic states, 5 runs (120 to 123 atoms): 84 to 611 s each on 16 vCPUs (AMD EPYC, Intel Xeon).", "a search for a fragment's poses with the learned potential PET-MAD (123 atoms): 710 s on 16 vCPUs (AMD EPYC).", "r²SCAN+rVV10 single point on a slab in our DFT code, with a search for lower electronic states, 2 runs (120 to 123 atoms): 218 to 225 s each on 16 vCPUs (Intel Xeon).", "optB88-vdW single point on a slab in our DFT code, with a search for lower electronic states, 2 runs (120 to 123 atoms): 40 to 53 s each on 16 vCPUs (AMD EPYC, Intel Xeon).", "RPBE single point on a slab in our DFT code, with a search for lower electronic states, 2 runs (120 to 123 atoms): 37 to 92 s each on 16 vCPUs (AMD EPYC, Intel Xeon).", "rev-vdW-DF2 force constants of an adsorbate by finite differences in our DFT code (123 atoms): 967 s on 16 vCPUs (Intel Xeon)."]}